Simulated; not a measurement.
{"formula": "Mg2NiSn2", "space_group": "C2/m", "property": "electric field gradients and quadrupole couplings", "method": {"name": "r²SCAN", "program": "our DFT code", "known_error": "In our tests on 74 crystals, 83 quadrupole couplings of various elements lay typically 10% from the measured ones, and within 25% four times in five, though small ones can be far off."}, "notes": ["The gradients are for atoms at rest. Vzz is the tensor's principal value of largest size. A coupling is the size of eQVzz/h, for the isotope's tabulated quadrupole moment Q (Stone, IAEA, INDC(NDS)-0833, 2021). A site's number counts its element's sites in the structure's order.", "Spin–orbit coupling is left out, which can move the gradients at and beside Sn. In our tests it moved some heavy elements' by next to nothing, and Bi's in Bi₂Se₃ by over half.", "The gradient at Ni is less sure than the known error says. In our repeats of gradients over 0.3 × 10²¹ V/m² that passed our other checks, our DFT code's and VASP's sizes differed by over a quarter at 17 of 48 sites of Ni and 12 of 44 of Ir, against 4% of all others.", "The remaining notes are on the crystal's structure and ground state.", "r²SCAN puts grey tin, the reference for Sn, about 0.1 eV per atom too far below white tin, the metal (against the real difference in Mehl et al., arXiv:2010.07168). So a metal's formation energy can be about 0.1 eV too high for each Sn atom, as our fit to measured intermetallics also finds, with a wide scatter. That changes its energy above the hull only where elemental Sn is a competing phase."], "caution": "Some of these results are doubtful; see the notes after them.", "values": {"sites": {"Mg1": {"Vzz_1e21_V_per_m2": -1.4, "asymmetry": 0.87, "Vzz_axis": "towards a neighbouring Ni", "isotope": "25Mg", "quadrupole_coupling_size_MHz": 6.74, "highest_NQR_line_MHz": 1.82}, "Mg2": {"Vzz_1e21_V_per_m2": 0.77, "asymmetry": 0.33, "Vzz_axis": "towards a neighbouring Sn", "isotope": "25Mg", "quadrupole_coupling_size_MHz": 3.68, "highest_NQR_line_MHz": 1.08}, "Ni": {"Vzz_1e21_V_per_m2": -1.3, "asymmetry": 0.4, "isotope": "61Ni", "quadrupole_coupling_size_MHz": 5.1, "highest_NQR_line_MHz": 2.62}, "Sn1": {"Vzz_1e21_V_per_m2": 14.8, "asymmetry": 0.07}, "Sn2": {"Vzz_1e21_V_per_m2": -14.4, "asymmetry": 0.22}}}, "structure": {"cell": {"a": 9.829, "b": 4.209, "c": 10.855, "beta": 112.66}, "sites": [["Mg", "4i", -0.0195, 0, 0.3168], ["Mg", "4i", 0.1868, 0, 0.1441], ["Ni", "4i", 0.2977, 0, 0.6738], ["Sn", "4i", 0.3354, 0, 0.447], ["Sn", "4i", 0.4647, 0, 0.116]], "relaxed_in": "r²SCAN", "starting_structure": "a guess, made by putting other elements into a known structure and scaling its cell"}, "ground_state": {"method": "r²SCAN", "program": "our DFT code", "energy_above_hull_meV_per_atom": 81, "magnetic_order": "none"}, "notes_on_the_results": {"notes": ["At Ni, Sn1 and Sn2, a coarser mesh of k-points may change the gradient by up to a quarter, or by 0.04 × 10²¹ V/m² where it is small.", "Where the asymmetry is near 1, Vzz's sign and axis say little."]}, "run_times": {"this_property": ["Our DFT code, r²SCAN single point with electric field gradients, 2 runs (10 atoms): 21 s (960 k-points) and 45 s (1,920 k-points) on 16 vCPUs (AMD EPYC)."]}}